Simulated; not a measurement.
{"formula": "RbK3Au2Bi2", "space_group": "Pm", "property": "electric field gradients and quadrupole couplings", "method": {"name": "r²SCAN+rVV10", "program": "dft", "known_error": "These runs use's own PAW data, which differ from the ground state's."}, "notes": ["Spin–orbit coupling is left out, which can move the gradients at and beside Au and Bi. In our tests it moved some heavy elements' by next to nothing, and Bi's in Bi₂Se₃ by over half.", "The remaining notes are on the crystal's structure and ground state.", "Without spin–orbit coupling, the gap in r²SCAN+rVV10 of a compound of Pb, Bi or Po can be far wider than the real one, as it is in PbTe and Bi₂Te₃.", "With spin–orbit coupling a gap in r²SCAN+rVV10 is usually too narrow, so it needn't be nearer the real one than the gap without."], "caution": "Some of these results are doubtful; see the notes after them.", "structure": {"cell": {"a": 6.467, "b": 6.666, "c": 6.852, "beta": 107.37}, "sites": [["Rb", "1a", 0, 0, 0], ["K", "1a", 0.3486, 0, 0.6732], ["K", "1b", 0.6631, 0.5, 0.6196], ["K", "1b", 1.0147, 0.5, 0.2912], ["Au", "2c", 0.5136, 0.2555, 0.1447], ["Bi", "1a", 0.7695, 0, 0.4291], ["Bi", "1b", 0.2392, 0.5, 0.8603]], "relaxed_in": "r²SCAN+rVV10", "starting_structure": "a calculated one from the Open Quantum Materials Database"}, "values": {"sites": {"Rb": {"Vzz_1e21_V_per_m2": -2.06, "asymmetry": 0.26, "isotope": "87Rb", "quadrupole_coupling_size_MHz": 6.64, "highest_NQR_line_MHz": 3.36}, "K1": {"Vzz_1e21_V_per_m2": 0.28, "asymmetry": 0.27, "isotope": "39K", "quadrupole_coupling_size_MHz": 0.413, "highest_NQR_line_MHz": 0.209}, "K2": {"Vzz_1e21_V_per_m2": -0.35, "asymmetry": 0.16, "isotope": "39K", "quadrupole_coupling_size_MHz": 0.51, "highest_NQR_line_MHz": 0.256}, "K3": {"Vzz_1e21_V_per_m2": -0.78, "asymmetry": 0.83, "isotope": "39K", "quadrupole_coupling_size_MHz": 1.14, "highest_NQR_line_MHz": 0.632}, "Au": {"Vzz_1e21_V_per_m2": -43.2, "asymmetry": 0.01, "isotope": "197Au", "quadrupole_coupling_size_MHz": 572, "highest_NQR_line_MHz": 286}, "Bi1": {"Vzz_1e21_V_per_m2": -39.2, "asymmetry": 0.04, "Vzz_axis": "at 88° to its shortest bond (to Au)", "isotope": "209Bi", "quadrupole_coupling_size_MHz": 400, "highest_NQR_line_MHz": 66.7}, "Bi2": {"Vzz_1e21_V_per_m2": -33.3, "asymmetry": 0.52, "Vzz_axis": "at 89° to its shortest bond (to Au)", "isotope": "209Bi", "quadrupole_coupling_size_MHz": 339, "highest_NQR_line_MHz": 55.3}}}, "ground_state": {"method": "r²SCAN+rVV10", "program": "dft", "energy_above_hull_meV_per_atom": 3, "magnetic_order": "none"}, "notes_on_the_results": {"notes": ["The gradients are for atoms at rest. Vzz is the tensor's principal value of largest size. A coupling is the size of eQVzz/h, for the isotope's tabulated quadrupole moment Q (Stone, IAEA, INDC(NDS)-0833, 2021, and for Bi arXiv:2503.19488). A site's number counts its element's sites in the structure's order.", "By Löwdin's projections in the DFT code, Bi1's p orbital along the axis of Vzz holds 1.62 electrons, and the two across it 1.35 each on average; Bi2's p orbital along the axis of Vzz holds 1.61 electrons, and the two across it 1.36 each on average. These counts move charge from anions to cations, so they compare only between sites with like neighbours, and to about 0.03 electron. In our tests such counts followed large changes of a gradient, but not always those of about 10%.", "The gradient at Au is less sure than the known error says. Those of linear gold(I) were 11 to 38% too small, and those of square-planar gold(III) up to 1.9 mm/s off, most of all where the measured one is near zero.", "Where the asymmetry is near 1, Vzz's sign and axis say little."]}, "run_times": {"this_property": ["r²SCAN+rVV10 single point with electric field gradients (8 atoms, 150 k-points): 36 s on 4 vCPUs (Intel Xeon).", "r²SCAN+rVV10 single point (8 atoms, 150 k-points): 69 s on 4 vCPUs (Intel Xeon).", "Together these used 7.0 vCPU-minutes."]}}